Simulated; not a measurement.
{"material": "amorphous Al₀.₅Ga₀.₅O₁.₀₉N₀.₂₇ on 4H-SiC", "family": "amorphous insulators on GaN and silicon carbide", "design": {"channel": "4H-SiC", "host": "Al", "guest": "Ga", "share": 0.5, "nitrogen": 0.2}, "what": "one periodic stack of amorphous Al₀.₅Ga₀.₅O₁.₀₉N₀.₂₇ and 4H-SiC(0001), with two interfaces", "formula": "Al25Ga25C120H24N16O63Si120", "method": "Quenched from the melt with the learned potential PET-MAD, and partly relaxed in r²SCAN with the channel's inner planes held. The barriers use this stack's line-up, HSE06 edges for the channel, and dielectric-dependent PBE0 edges for the vibrating glass. The channel is two mirrored halves, whose backs are capped with hydrogen and face each other across a gap.", "check_against_measurements": {"summary": "Barriers for holes were compared with 18 photoemission values from three groups, mostly of simple oxides on GaN. A change of insulator within one group's values was 0.63 eV off, against 1.03 eV for predicting no change, but among the metal oxides alone it was hardly better than predicting no change. Barriers for electrons failed the same check (1.6 eV off, no better than no change), and oxynitrides, the interface's own dipole and the other properties are unchecked.", "properties": {"barrier for holes": {"bar": "missed, with an error in a change of 0.63 eV, where 0.5 was allowed and predicting no change gives 1.03", "least_change_taken_as_resolved": "0.65 eV"}}, "failed": {"barrier for electrons": "an error in a change of 1.63 eV, against a bar of 0.50 and 1.60 for predicting no change"}}, "known_limit": "Against 12 measured cases on GaN and SiC, ten of this method's conduction edges were within about 0.8 eV, as often high as low. MgO's was about 3 eV too low, and that of an oxide of Al and Ti 1.5 eV too high. So a change in the barrier for electrons between insulators was no better than predicting none.", "caveats": ["By our own rule, a cell is partly crystallised if its cations' strongest Bragg peak is over half a perfect crystal's. Glassy ones have 0.15 to 0.4 of it, and some lie between.", "The hybrid's gaps of these glasses can miss those of real films by about 2 eV either way. Silica's is 9.9 eV against a measured 8.9 (Afanas'ev and Stesmans, 2000), and MgO's barriers on GaN are 2.3 eV for holes and 0.1 for electrons, against a measured 1.2 and 2.8 (Supardan and colleagues, 2019)."], "against_photoemission": "This very pair wasn't compared. In the check's Al₂O₃ on 4H-SiC, the insulator's conduction edge over the channel's valence edge is 0.82 eV below one group's measured value, and the barrier for holes is 0.71 eV above one group's measured value. In the check's Al₂Hf₂O₇ on 4H-SiC, the insulator's conduction edge over the channel's valence edge is 0.24 eV below one group's measured value, and the barrier for holes is 1.01 eV above one group's measured value. Nitrogen moves the valence edge, and this design may miss by another amount.", "quench_ps": 13.8, "partly_crystallised": false, "strongest_bragg_peak_of_the_cations": 0.194, "barriers_ev": {"electrons": -0.696, "holes": 2.413}, "r2scan_gap_at_one_k_point_ev": 1.653, "largest_force_left_ev_angstrom": 0.036, "structure_from_learned_potential": {"lattice_angstrom": [[9.228, 5.328, 0.0], [-9.228, 5.328, 0.0], [0.0, 0.0, 45.543]], "sites_fractional": [["Si", 0.0078, 0.5017, 0.6035], ["Si", 0.1665, 0.8334, 0.602], ["Si", 0.9948, 0.9978, 0.6033], ["Si", 0.1682, 0.3317, 0.6013], ["Si", 0.3368, 0.6717, 0.6014], ["Si", 0.3339, 0.171, 0.6024], ["Si", 0.5039, 0.504, 0.6007], ["Si", 0.6675, 0.8339, 0.6027], ["Si", 0.5029, 0.0067, 0.6006], ["Si", 0.6687, 0.3372, 0.603], ["Si", 0.836, 0.6664, 0.6041], ["Si", 0.8328, 0.1674, 0.6015], ["C", 0.1697, 0.6693, 0.5879], ["C", 0.3322, 0.0023, 0.5884], ["C", 0.1651, 0.1647, 0.5885], ["C", 0.3348, 0.5025, 0.5882], ["C", 0.5029, 0.8372, 0.5881], ["C", 0.5016, 0.3356, 0.5878], ["C", 0.6703, 0.6688, 0.5883], ["C", 0.8316, 0.9999, 0.5879], ["C", 0.6681, 0.1716, 0.5877], ["C", 0.8382, 0.5007, 0.5894], ["C", 0.0006, 0.8332, 0.5889], ["C", 0.0029, 0.3343, 0.5884], ["Si", 0.1668, 0.6671, 0.5466], ["Si", 0.3326, 0.0004, 0.5467], ["Si", 0.166, 0.1658, 0.5469], ["Si", 0.3335, 0.5005, 0.5465], ["Si", 0.5008, 0.834, 0.5466], ["Si", 0.5005, 0.3337, 0.5466], ["Si", 0.6678, 0.6671, 0.5468], ["Si", 0.8328, 0.9996, 0.5468], ["Si", 0.6669, 0.1679, 0.5465], ["Si", 0.8343, 0.5001, 0.5474], ["Si", 0.9999, 0.833, 0.5472], ["Si", 0.0005, 0.3336, 0.5468], ["C", 0.1667, 0.5, 0.5327], ["C", 0.3333, 0.8333, 0.5327], ["C", 0.1667, 1.0, 0.5327], ["C", 0.3333, 0.3333, 0.5327], ["C", 0.5, 0.6667, 0.5327], ["C", 0.5, 0.1667, 0.5327], ["C", 0.6667, 0.5, 0.5327], ["C", 0.8333, 0.8333, 0.5327], ["C", 0.6667, 1.0, 0.5327], ["C", 0.8333, 0.3333, 0.5327], ["C", 0.0, 0.6667, 0.5327], ["C", 0.0, 0.1667, 0.5327], ["Si", 0.1667, 0.5, 0.4912], ["Si", 0.3333, 0.8333, 0.4912], ["Si", 0.1667, 1.0, 0.4912], ["Si", 0.3333, 0.3333, 0.4912], ["Si", 0.5, 0.6667, 0.4912], ["Si", 0.5, 0.1667, 0.4912], ["Si", 0.6667, 0.5, 0.4912], ["Si", 0.8333, 0.8333, 0.4912], ["Si", 0.6667, 1.0, 0.4912], ["Si", 0.8333, 0.3333, 0.4912], ["Si", 0.0, 0.6667, 0.4912], ["Si", 0.0, 0.1667, 0.4912], ["C", 0.1667, 0.6667, 0.4773], ["C", 0.3333, 0.0, 0.4773], ["C", 0.1667, 0.1667, 0.4773], ["C", 0.3333, 0.5, 0.4773], ["C", 0.5, 0.8333, 0.4773], ["C", 0.5, 0.3333, 0.4773], ["C", 0.6667, 0.6667, 0.4773], ["C", 0.8333, 0.0, 0.4773], ["C", 0.6667, 0.1667, 0.4773], ["C", 0.8333, 0.5, 0.4773], ["C", 0.0, 0.8333, 0.4773], ["C", 0.0, 0.3333, 0.4773], ["Si", 0.1667, 0.6667, 0.4359], ["Si", 0.3333, 0.0, 0.4359], ["Si", 0.1667, 0.1667, 0.4359], ["Si", 0.3333, 0.5, 0.4359], ["Si", 0.5, 0.8333, 0.4359], ["Si", 0.5, 0.3333, 0.4359], ["Si", 0.6667, 0.6667, 0.4359], ["Si", 0.8333, 0.0, 0.4359], ["Si", 0.6667, 0.1667, 0.4359], ["Si", 0.8333, 0.5, 0.4359], ["Si", 0.0, 0.8333, 0.4359], ["Si", 0.0, 0.3333, 0.4359], ["C", 1.0, 0.5, 0.4222], ["C", 0.1667, 0.8333, 0.4222], ["C", 0.0, 0.0, 0.4222], ["C", 0.1667, 0.3333, 0.4222], ["C", 0.3333, 0.6667, 0.4222], ["C", 0.3333, 0.1667, 0.4222], ["C", 0.5, 0.5, 0.4222], ["C", 0.6667, 0.8333, 0.4222], ["C", 0.5, 1.0, 0.4222], ["C", 0.6667, 0.3333, 0.4222], ["C", 0.8333, 0.6667, 0.4222], ["C", 0.8333, 0.1667, 0.4222], ["Si", 1.0, 0.5, 0.3806], ["Si", 0.1667, 0.8333, 0.3806], ["Si", 0.0, 0.0, 0.3806], ["Si", 0.1667, 0.3333, 0.3806], ["Si", 0.3333, 0.6667, 0.3806], ["Si", 0.3333, 0.1667, 0.3806], ["Si", 0.5, 0.5, 0.3806], ["Si", 0.6667, 0.8333, 0.3806], ["Si", 0.5, 1.0, 0.3806], ["Si", 0.6667, 0.3333, 0.3806], ["Si", 0.8333, 0.6667, 0.3806], ["Si", 0.8333, 0.1667, 0.3806], ["C", 0.1667, 0.6667, 0.3667], ["C", 0.3333, 0.0, 0.3667], ["C", 0.1667, 0.1667, 0.3667], ["C", 0.3333, 0.5, 0.3667], ["C", 0.5, 0.8333, 0.3667], ["C", 0.5, 0.3333, 0.3667], ["C", 0.6667, 0.6667, 0.3667], ["C", 0.8333, 0.0, 0.3667], ["C", 0.6667, 0.1667, 0.3667], ["C", 0.8333, 0.5, 0.3667], ["C", 0.0, 0.8333, 0.3667], ["C", 0.0, 0.3333, 0.3667], ["H", 0.1667, 0.6667, 0.3432], ["H", 0.3333, 0.0, 0.3432], ["H", 0.1667, 0.1667, 0.3432], ["H", 0.3333, 0.5, 0.3432], ["H", 0.5, 0.8333, 0.3432], ["H", 0.5, 0.3333, 0.3432], ["H", 0.6667, 0.6667, 0.3432], ["H", 0.8333, 0.0, 0.3432], ["H", 0.6667, 0.1667, 0.3432], ["H", 0.8333, 0.5, 0.3432], ["H", 0.0, 0.8333, 0.3432], ["H", 0.0, 0.3333, 0.3432], ["Si", 0.9996, 0.5018, 0.0068], ["Si", 0.1589, 0.837, 0.9974], ["Si", 0.9982, 0.0054, 0.0007], ["Si", 0.1734, 0.3365, 0.9973], ["Si", 0.3335, 0.6705, 0.0004], ["Si", 0.3325, 0.1689, 0.9987], ["Si", 0.4969, 0.5036, 0.9989], ["Si", 0.6646, 0.834, 0.0022], ["Si", 0.4981, 0.0003, 0.9987], ["Si", 0.6641, 0.3376, 0.9986], ["Si", 0.8345, 0.6746, 0.0021], ["Si", 0.8248, 0.1609, 0.9973], ["C", 0.1649, 0.6712, 0.013], ["C", 0.3296, 0.9994, 0.0119], ["C", 0.1666, 0.1703, 0.0137], ["C", 0.3323, 0.5028, 0.0138], ["C", 0.4978, 0.8355, 0.015], ["C", 0.4991, 0.3372, 0.0133], ["C", 0.6645, 0.6659, 0.0144], ["C", 0.8314, 0.0031, 0.0146], ["C", 0.6653, 0.1711, 0.0126], ["C", 0.8332, 0.5037, 0.0138], ["C", 0.9989, 0.8378, 0.0149], ["C", 0.999, 0.332, 0.0103], ["Si", 0.1671, 0.6686, 0.0555], ["Si", 0.3325, 0.9999, 0.0542], ["Si", 0.1673, 0.1677, 0.0548], ["Si", 0.3339, 0.5, 0.0549], ["Si", 0.4997, 0.8339, 0.0555], ["Si", 0.4994, 0.3336, 0.0547], ["Si", 0.6657, 0.6662, 0.0556], ["Si", 0.8328, 0.0007, 0.0554], ["Si", 0.6658, 0.1668, 0.0543], ["Si", 0.8328, 0.5004, 0.056], ["Si", 0.0003, 0.8348, 0.0556], ["Si", 0.9998, 0.3318, 0.0548], ["C", 0.1667, 0.5, 0.069], ["C", 0.3333, 0.8333, 0.069], ["C", 0.1667, 1.0, 0.069], ["C", 0.3333, 0.3333, 0.069], ["C", 0.5, 0.6667, 0.069], ["C", 0.5, 0.1667, 0.069], ["C", 0.6667, 0.5, 0.069], ["C", 0.8333, 0.8333, 0.069], ["C", 0.6667, 1.0, 0.069], ["C", 0.8333, 0.3333, 0.069], ["C", 0.0, 0.6667, 0.069], ["C", 0.0, 0.1667, 0.069], ["Si", 0.1667, 0.5, 0.1106], ["Si", 0.3333, 0.8333, 0.1106], ["Si", 0.1667, 1.0, 0.1106], ["Si", 0.3333, 0.3333, 0.1106], ["Si", 0.5, 0.6667, 0.1106], ["Si", 0.5, 0.1667, 0.1106], ["Si", 0.6667, 0.5, 0.1106], ["Si", 0.8333, 0.8333, 0.1106], ["Si", 0.6667, 1.0, 0.1106], ["Si", 0.8333, 0.3333, 0.1106], ["Si", 0.0, 0.6667, 0.1106], ["Si", 0.0, 0.1667, 0.1106], ["C", 0.1667, 0.6667, 0.1244], ["C", 0.3333, 0.0, 0.1244], ["C", 0.1667, 0.1667, 0.1244], ["C", 0.3333, 0.5, 0.1244], ["C", 0.5, 0.8333, 0.1244], ["C", 0.5, 0.3333, 0.1244], ["C", 0.6667, 0.6667, 0.1244], ["C", 0.8333, 0.0, 0.1244], ["C", 0.6667, 0.1667, 0.1244], ["C", 0.8333, 0.5, 0.1244], ["C", 0.0, 0.8333, 0.1244], ["C", 0.0, 0.3333, 0.1244], ["Si", 0.1667, 0.6667, 0.1659], ["Si", 0.3333, 0.0, 0.1659], ["Si", 0.1667, 0.1667, 0.1659], ["Si", 0.3333, 0.5, 0.1659], ["Si", 0.5, 0.8333, 0.1659], ["Si", 0.5, 0.3333, 0.1659], ["Si", 0.6667, 0.6667, 0.1659], ["Si", 0.8333, 0.0, 0.1659], ["Si", 0.6667, 0.1667, 0.1659], ["Si", 0.8333, 0.5, 0.1659], ["Si", 0.0, 0.8333, 0.1659], ["Si", 0.0, 0.3333, 0.1659], ["C", 1.0, 0.5, 0.1796], ["C", 0.1667, 0.8333, 0.1796], ["C", 0.0, 0.0, 0.1796], ["C", 0.1667, 0.3333, 0.1796], ["C", 0.3333, 0.6667, 0.1796], ["C", 0.3333, 0.1667, 0.1796], ["C", 0.5, 0.5, 0.1796], ["C", 0.6667, 0.8333, 0.1796], ["C", 0.5, 1.0, 0.1796], ["C", 0.6667, 0.3333, 0.1796], ["C", 0.8333, 0.6667, 0.1796], ["C", 0.8333, 0.1667, 0.1796], ["Si", 1.0, 0.5, 0.2211], ["Si", 0.1667, 0.8333, 0.2211], ["Si", 0.0, 0.0, 0.2211], ["Si", 0.1667, 0.3333, 0.2211], ["Si", 0.3333, 0.6667, 0.2211], ["Si", 0.3333, 0.1667, 0.2211], ["Si", 0.5, 0.5, 0.2211], ["Si", 0.6667, 0.8333, 0.2211], ["Si", 0.5, 1.0, 0.2211], ["Si", 0.6667, 0.3333, 0.2211], ["Si", 0.8333, 0.6667, 0.2211], ["Si", 0.8333, 0.1667, 0.2211], ["C", 0.1667, 0.6667, 0.235], ["C", 0.3333, 0.0, 0.235], ["C", 0.1667, 0.1667, 0.235], ["C", 0.3333, 0.5, 0.235], ["C", 0.5, 0.8333, 0.235], ["C", 0.5, 0.3333, 0.235], ["C", 0.6667, 0.6667, 0.235], ["C", 0.8333, 0.0, 0.235], ["C", 0.6667, 0.1667, 0.235], ["C", 0.8333, 0.5, 0.235], ["C", 0.0, 0.8333, 0.235], ["C", 0.0, 0.3333, 0.235], ["H", 0.1667, 0.6667, 0.2585], ["H", 0.3333, 0.0, 0.2585], ["H", 0.1667, 0.1667, 0.2585], ["H", 0.3333, 0.5, 0.2585], ["H", 0.5, 0.8333, 0.2585], ["H", 0.5, 0.3333, 0.2585], ["H", 0.6667, 0.6667, 0.2585], ["H", 0.8333, 0.0, 0.2585], ["H", 0.6667, 0.1667, 0.2585], ["H", 0.8333, 0.5, 0.2585], ["H", 0.0, 0.8333, 0.2585], ["H", 0.0, 0.3333, 0.2585], ["N", 0.0179, 0.2947, 0.797], ["O", 0.9322, 0.1188, 0.7449], ["Al", 0.8267, 0.8678, 0.6622], ["O", 0.8332, 0.2938, 0.8427], ["Al", 0.7908, 0.2387, 0.881], ["Al", 0.6734, 0.5966, 0.8358], ["N", 0.778, 0.5125, 0.8579], ["O", 0.8023, 0.8479, 0.7397], ["N", 0.1423, 0.9703, 0.7504], ["O", 0.6629, 0.823, 0.639], ["Al", 0.8018, 0.1656, 0.6731], ["Ga", 0.9959, 0.3189, 0.7571], ["N", 0.443, 0.8574, 0.8017], ["Al", 0.5868, 0.825, 0.819], ["Ga", 0.5019, 0.1806, 0.6653], ["O", 0.6794, 0.3763, 0.9637], ["Al", 0.8453, 0.7, 0.8854], ["Ga", 0.5871, 0.4057, 0.8874], ["O", 0.6818, 0.1636, 0.7849], ["Al", 0.3386, 0.3228, 0.9439], ["Ga", 0.2313, 0.2303, 0.8748], ["Ga", 0.3004, 0.4684, 0.7243], ["Ga", 0.5312, 0.3727, 0.7214], ["N", 0.1434, 0.5949, 0.836], ["N", 0.4998, 0.5098, 0.9592], ["Ga", 0.6774, 0.1939, 0.7435], ["O", 0.9272, 0.682, 0.7447], ["N", 0.8316, 0.6619, 0.6417], ["O", 0.5736, 0.1804, 0.8316], ["Al", 0.8115, 0.5138, 0.7614], ["Al", 0.4803, 0.9666, 0.708], ["O", 0.9912, 0.9954, 0.9653], ["O", 0.382, 0.2307, 0.8532], ["Ga", 0.4498, 0.6534, 0.9412], ["N", 0.2257, 0.3996, 0.8605], ["O", 0.1226, 0.8266, 0.9625], ["O", 0.3464, 0.6869, 0.6378], ["Al", 0.1548, 0.9674, 0.7922], ["Ga", 0.1405, 0.902, 0.8603], ["O", 0.8059, 0.7773, 0.852], ["O", 0.7175, 0.5643, 0.9117], ["Al", 0.7274, 0.3758, 0.8271], ["N", 0.4968, 0.3481, 0.6822], ["Al", 0.1295, 0.7851, 0.7357], ["O", 0.8322, 0.6804, 0.9652], ["O", 0.5006, 0.1914, 0.7382], ["O", 0.3931, 0.3164, 0.9066], ["O", 0.5432, 0.534, 0.8652], ["O", 0.9455, 0.8405, 0.6886], ["O", 0.1321, 0.454, 0.7343], ["O", 0.6354, 0.5042, 0.753], ["O", 0.6193, 0.6847, 0.8064], ["O", 0.6571, 0.6772, 0.6853], ["O", 0.973, 0.9836, 0.6382], ["Ga", 0.8084, 0.7048, 0.7146], ["Ga", 0.1312, 0.4428, 0.6634], ["Al", 0.6709, 0.5072, 0.663], ["O", 0.5037, 0.5054, 0.6374], ["Ga", 0.9305, 0.4754, 0.7065], ["O", 0.9596, 0.4042, 0.8934], ["Ga", 0.4878, 0.0587, 0.7995], ["O", 0.7657, 0.9848, 0.8235], ["Al", 0.4659, 0.1253, 0.8632], ["O", 0.7796, 0.5199, 0.6968], ["O", 0.6425, 0.1513, 0.6893], ["O", 0.1851, 0.3334, 0.6379], ["O", 0.0365, 0.5115, 0.639], ["O", 0.9903, 0.9771, 0.7964], ["Al", 0.7783, 0.9864, 0.7238], ["O", 0.198, 0.3415, 0.9621], ["O", 0.1035, 0.8298, 0.8186], ["Ga", 0.6143, 0.8957, 0.8833], ["O", 0.5551, 0.8326, 0.9203], ["N", 0.4884, 0.7594, 0.8558], ["O", 0.3457, 0.4118, 0.8035], ["N", 0.316, 0.4886, 0.6828], ["Al", 0.6779, 0.5267, 0.9487], ["Ga", 0.9789, 0.5467, 0.8643], ["Ga", 0.0046, 0.7331, 0.6651], ["O", 0.9116, 0.8613, 0.912], ["Ga", 0.1642, 0.4142, 0.8225], ["O", 0.6587, 0.3432, 0.6392], ["N", 0.787, 0.0655, 0.891], ["O", 0.5117, 0.9941, 0.9636], ["Ga", 0.1314, 0.3986, 0.8977], ["N", 0.0612, 0.0335, 0.8618], ["O", 0.6573, 0.8289, 0.9668], ["Al", 0.9498, 0.0376, 0.8961], ["O", 0.3425, 0.1937, 0.6384], ["O", 0.3357, 0.8637, 0.7351], ["O", 0.497, 0.0174, 0.6363], ["Ga", 0.5029, 0.5409, 0.7782], ["O", 0.1539, 0.6918, 0.7692], ["O", 0.9547, 0.3375, 0.6853], ["Al", 0.3226, 0.1457, 0.7516], ["N", 0.3296, 0.9378, 0.8633], ["Al", 0.6509, 0.9734, 0.9481], ["Ga", 0.3509, 0.8582, 0.6573], ["Ga", 0.4905, 0.6778, 0.6682], ["O", 0.0251, 0.728, 0.8814], ["O", 0.3385, 0.1828, 0.9636], ["O", 0.4619, 0.8206, 0.6855], ["Ga", 0.3561, 0.7558, 0.7648], ["O", 0.8054, 0.1325, 0.9621], ["O", 0.3636, 0.0021, 0.6846], ["O", 0.8077, 0.0079, 0.6861], ["O", 0.0968, 0.2115, 0.9074], ["Al", 0.3542, 0.3551, 0.6585], ["O", 0.3249, 0.5518, 0.9082], ["O", 0.5953, 0.4266, 0.8129], ["Ga", 0.0591, 0.6432, 0.8044], ["O", 0.8283, 0.1704, 0.6363], ["N", 0.3458, 0.1238, 0.7928], ["O", 0.3458, 0.3225, 0.7403], ["Al", 0.9133, 0.9485, 0.8325], ["O", 0.6145, 0.2319, 0.8883], ["O", 0.0793, 0.674, 0.6988], ["N", 0.8471, 0.3749, 0.7432], ["O", 0.3253, 0.6708, 0.9653], ["O", 0.8601, 0.5118, 0.7988], ["O", 0.4194, 0.6219, 0.7536], ["Al", 0.4083, 0.2915, 0.8158], ["Ga", 0.3269, 0.7859, 0.8417], ["Al", 0.9793, 0.8469, 0.9477], ["O", 0.1712, 0.8251, 0.6393], ["Al", 0.4002, 0.5666, 0.8717], ["O", 0.6273, 0.0022, 0.7343], ["Ga", 0.8315, 0.1793, 0.8107], ["Al", 0.9705, 0.9786, 0.7567]]}, "structure_after_r2scan": {"lattice_angstrom": [[9.228, 5.328, 0.0], [-9.228, 5.328, 0.0], [0.0, 0.0, 45.543]], "sites_fractional": [["Si", 0.0076, 0.4998, 0.6033], ["Si", 0.167, 0.8317, 0.6017], ["Si", 0.9948, 0.9954, 0.6031], ["Si", 0.1683, 0.3296, 0.601], ["Si", 0.3363, 0.6688, 0.601], ["Si", 0.334, 0.1686, 0.602], ["Si", 0.5036, 0.5015, 0.6004], ["Si", 0.6671, 0.8314, 0.6024], ["Si", 0.5031, 0.0045, 0.6004], ["Si", 0.6686, 0.3347, 0.6025], ["Si", 0.8359, 0.6644, 0.6036], ["Si", 0.8327, 0.165, 0.6014], ["C", 0.1693, 0.6672, 0.5879], ["C", 0.3327, 0.0005, 0.5884], ["C", 0.165, 0.1625, 0.5885], ["C", 0.3349, 0.5003, 0.5881], ["C", 0.5026, 0.8353, 0.5882], ["C", 0.5017, 0.3338, 0.5877], ["C", 0.6699, 0.6667, 0.5881], ["C", 0.8317, 0.9981, 0.5879], ["C", 0.6683, 0.1695, 0.5877], ["C", 0.8382, 0.4991, 0.5894], ["C", 0.001, 0.8316, 0.5888], ["C", 0.0026, 0.3323, 0.5885], ["Si", 0.1667, 0.6666, 0.5465], ["Si", 0.3325, 0.0, 0.5466], ["Si", 0.1658, 0.1653, 0.5468], ["Si", 0.3335, 0.5001, 0.5464], ["Si", 0.5009, 0.8338, 0.5465], ["Si", 0.5005, 0.3333, 0.5465], ["Si", 0.6678, 0.6668, 0.5467], ["Si", 0.8327, 0.9992, 0.5467], ["Si", 0.667, 0.1675, 0.5464], ["Si", 0.8344, 0.4998, 0.5473], ["Si", 1.0, 0.8327, 0.547], ["Si", 0.0004, 0.3333, 0.5468], ["C", 0.1667, 0.5, 0.5327], ["C", 0.3333, 0.8333, 0.5327], ["C", 0.1667, 1.0, 0.5327], ["C", 0.3333, 0.3333, 0.5327], ["C", 0.5, 0.6667, 0.5327], ["C", 0.5, 0.1667, 0.5327], ["C", 0.6667, 0.5, 0.5327], ["C", 0.8333, 0.8333, 0.5327], ["C", 0.6667, 1.0, 0.5327], ["C", 0.8333, 0.3333, 0.5327], ["C", 0.0, 0.6667, 0.5327], ["C", 0.0, 0.1667, 0.5327], ["Si", 0.1667, 0.5, 0.4912], ["Si", 0.3333, 0.8333, 0.4912], ["Si", 0.1667, 1.0, 0.4912], ["Si", 0.3333, 0.3333, 0.4912], ["Si", 0.5, 0.6667, 0.4912], ["Si", 0.5, 0.1667, 0.4912], ["Si", 0.6667, 0.5, 0.4912], ["Si", 0.8333, 0.8333, 0.4912], ["Si", 0.6667, 1.0, 0.4912], ["Si", 0.8333, 0.3333, 0.4912], ["Si", 0.0, 0.6667, 0.4912], ["Si", 0.0, 0.1667, 0.4912], ["C", 0.1667, 0.6667, 0.4773], ["C", 0.3333, 0.0, 0.4773], ["C", 0.1667, 0.1667, 0.4773], ["C", 0.3333, 0.5, 0.4773], ["C", 0.5, 0.8333, 0.4773], ["C", 0.5, 0.3333, 0.4773], ["C", 0.6667, 0.6667, 0.4773], ["C", 0.8333, 0.0, 0.4773], ["C", 0.6667, 0.1667, 0.4773], ["C", 0.8333, 0.5, 0.4773], ["C", 0.0, 0.8333, 0.4773], ["C", 0.0, 0.3333, 0.4773], ["Si", 0.1667, 0.6667, 0.4359], ["Si", 0.3333, 0.0, 0.4359], ["Si", 0.1667, 0.1667, 0.4359], ["Si", 0.3333, 0.5, 0.4359], ["Si", 0.5, 0.8333, 0.4359], ["Si", 0.5, 0.3333, 0.4359], ["Si", 0.6667, 0.6667, 0.4359], ["Si", 0.8333, 0.0, 0.4359], ["Si", 0.6667, 0.1667, 0.4359], ["Si", 0.8333, 0.5, 0.4359], ["Si", 0.0, 0.8333, 0.4359], ["Si", 0.0, 0.3333, 0.4359], ["C", 1.0, 0.5, 0.4222], ["C", 0.1667, 0.8333, 0.4222], ["C", 0.0, 0.0, 0.4222], ["C", 0.1667, 0.3333, 0.4222], ["C", 0.3333, 0.6667, 0.4222], ["C", 0.3333, 0.1667, 0.4222], ["C", 0.5, 0.5, 0.4222], ["C", 0.6667, 0.8333, 0.4222], ["C", 0.5, 1.0, 0.4222], ["C", 0.6667, 0.3333, 0.4222], ["C", 0.8333, 0.6667, 0.4222], ["C", 0.8333, 0.1667, 0.4222], ["Si", 1.0, 0.5, 0.3806], ["Si", 0.1667, 0.8333, 0.3806], ["Si", 0.0, 0.0, 0.3806], ["Si", 0.1667, 0.3333, 0.3806], ["Si", 0.3333, 0.6667, 0.3806], ["Si", 0.3333, 0.1667, 0.3806], ["Si", 0.5, 0.5, 0.3806], ["Si", 0.6667, 0.8333, 0.3806], ["Si", 0.5, 1.0, 0.3806], ["Si", 0.6667, 0.3333, 0.3806], ["Si", 0.8333, 0.6667, 0.3806], ["Si", 0.8333, 0.1667, 0.3806], ["C", 0.1667, 0.6667, 0.3667], ["C", 0.3333, 0.0, 0.3667], ["C", 0.1667, 0.1667, 0.3667], ["C", 0.3333, 0.5, 0.3667], ["C", 0.5, 0.8333, 0.3667], ["C", 0.5, 0.3333, 0.3667], ["C", 0.6667, 0.6667, 0.3667], ["C", 0.8333, 0.0, 0.3667], ["C", 0.6667, 0.1667, 0.3667], ["C", 0.8333, 0.5, 0.3667], ["C", 0.0, 0.8333, 0.3667], ["C", 0.0, 0.3333, 0.3667], ["H", 0.1667, 0.6667, 0.3432], ["H", 0.3333, 0.0, 0.3432], ["H", 0.1667, 0.1667, 0.3432], ["H", 0.3333, 0.5, 0.3432], ["H", 0.5, 0.8333, 0.3432], ["H", 0.5, 0.3333, 0.3432], ["H", 0.6667, 0.6667, 0.3432], ["H", 0.8333, 0.0, 0.3432], ["H", 0.6667, 0.1667, 0.3432], ["H", 0.8333, 0.5, 0.3432], ["H", 0.0, 0.8333, 0.3432], ["H", 0.0, 0.3333, 0.3432], ["Si", 0.9992, 0.4994, 0.0063], ["Si", 0.1591, 0.8335, 0.9976], ["Si", 0.9973, 0.0018, 0.0002], ["Si", 0.1726, 0.3333, 0.9969], ["Si", 0.3324, 0.6672, 0.0001], ["Si", 0.3317, 0.1654, 0.9988], ["Si", 0.4967, 0.5003, 0.999], ["Si", 0.6637, 0.8309, 0.0021], ["Si", 0.497, 0.9977, 0.9988], ["Si", 0.664, 0.3342, 0.9989], ["Si", 0.834, 0.6712, 0.0023], ["Si", 0.8237, 0.1577, 0.997], ["C", 0.1648, 0.6686, 0.013], ["C", 0.3294, 0.9969, 0.012], ["C", 0.1655, 0.1672, 0.0133], ["C", 0.3318, 0.5, 0.0135], ["C", 0.4972, 0.8327, 0.0148], ["C", 0.4984, 0.334, 0.0133], ["C", 0.6642, 0.6636, 0.0143], ["C", 0.8311, 0.0002, 0.0142], ["C", 0.6646, 0.1682, 0.0126], ["C", 0.8328, 0.5009, 0.0139], ["C", 0.9985, 0.8352, 0.0147], ["C", 0.9983, 0.3294, 0.0097], ["Si", 0.167, 0.6681, 0.0555], ["Si", 0.3323, 0.9994, 0.0542], ["Si", 0.167, 0.1671, 0.0546], ["Si", 0.3338, 0.4994, 0.0548], ["Si", 0.4995, 0.8333, 0.0554], ["Si", 0.4992, 0.3331, 0.0547], ["Si", 0.6656, 0.6659, 0.0556], ["Si", 0.8327, 0.0002, 0.0552], ["Si", 0.6657, 0.1664, 0.0544], ["Si", 0.8329, 0.5, 0.056], ["Si", 0.0002, 0.8344, 0.0555], ["Si", 0.9997, 0.3316, 0.0549], ["C", 0.1667, 0.5, 0.069], ["C", 0.3333, 0.8333, 0.069], ["C", 0.1667, 1.0, 0.069], ["C", 0.3333, 0.3333, 0.069], ["C", 0.5, 0.6667, 0.069], ["C", 0.5, 0.1667, 0.069], ["C", 0.6667, 0.5, 0.069], ["C", 0.8333, 0.8333, 0.069], ["C", 0.6667, 1.0, 0.069], ["C", 0.8333, 0.3333, 0.069], ["C", 0.0, 0.6667, 0.069], ["C", 0.0, 0.1667, 0.069], ["Si", 0.1667, 0.5, 0.1106], ["Si", 0.3333, 0.8333, 0.1106], ["Si", 0.1667, 1.0, 0.1106], ["Si", 0.3333, 0.3333, 0.1106], ["Si", 0.5, 0.6667, 0.1106], ["Si", 0.5, 0.1667, 0.1106], ["Si", 0.6667, 0.5, 0.1106], ["Si", 0.8333, 0.8333, 0.1106], ["Si", 0.6667, 1.0, 0.1106], ["Si", 0.8333, 0.3333, 0.1106], ["Si", 0.0, 0.6667, 0.1106], ["Si", 0.0, 0.1667, 0.1106], ["C", 0.1667, 0.6667, 0.1244], ["C", 0.3333, 0.0, 0.1244], ["C", 0.1667, 0.1667, 0.1244], ["C", 0.3333, 0.5, 0.1244], ["C", 0.5, 0.8333, 0.1244], ["C", 0.5, 0.3333, 0.1244], ["C", 0.6667, 0.6667, 0.1244], ["C", 0.8333, 0.0, 0.1244], ["C", 0.6667, 0.1667, 0.1244], ["C", 0.8333, 0.5, 0.1244], ["C", 0.0, 0.8333, 0.1244], ["C", 0.0, 0.3333, 0.1244], ["Si", 0.1667, 0.6667, 0.1659], ["Si", 0.3333, 0.0, 0.1659], ["Si", 0.1667, 0.1667, 0.1659], ["Si", 0.3333, 0.5, 0.1659], ["Si", 0.5, 0.8333, 0.1659], ["Si", 0.5, 0.3333, 0.1659], ["Si", 0.6667, 0.6667, 0.1659], ["Si", 0.8333, 0.0, 0.1659], ["Si", 0.6667, 0.1667, 0.1659], ["Si", 0.8333, 0.5, 0.1659], ["Si", 0.0, 0.8333, 0.1659], ["Si", 0.0, 0.3333, 0.1659], ["C", 1.0, 0.5, 0.1796], ["C", 0.1667, 0.8333, 0.1796], ["C", 0.0, 0.0, 0.1796], ["C", 0.1667, 0.3333, 0.1796], ["C", 0.3333, 0.6667, 0.1796], ["C", 0.3333, 0.1667, 0.1796], ["C", 0.5, 0.5, 0.1796], ["C", 0.6667, 0.8333, 0.1796], ["C", 0.5, 1.0, 0.1796], ["C", 0.6667, 0.3333, 0.1796], ["C", 0.8333, 0.6667, 0.1796], ["C", 0.8333, 0.1667, 0.1796], ["Si", 1.0, 0.5, 0.2211], ["Si", 0.1667, 0.8333, 0.2211], ["Si", 0.0, 0.0, 0.2211], ["Si", 0.1667, 0.3333, 0.2211], ["Si", 0.3333, 0.6667, 0.2211], ["Si", 0.3333, 0.1667, 0.2211], ["Si", 0.5, 0.5, 0.2211], ["Si", 0.6667, 0.8333, 0.2211], ["Si", 0.5, 1.0, 0.2211], ["Si", 0.6667, 0.3333, 0.2211], ["Si", 0.8333, 0.6667, 0.2211], ["Si", 0.8333, 0.1667, 0.2211], ["C", 0.1667, 0.6667, 0.235], ["C", 0.3333, 0.0, 0.235], ["C", 0.1667, 0.1667, 0.235], ["C", 0.3333, 0.5, 0.235], ["C", 0.5, 0.8333, 0.235], ["C", 0.5, 0.3333, 0.235], ["C", 0.6667, 0.6667, 0.235], ["C", 0.8333, 0.0, 0.235], ["C", 0.6667, 0.1667, 0.235], ["C", 0.8333, 0.5, 0.235], ["C", 0.0, 0.8333, 0.235], ["C", 0.0, 0.3333, 0.235], ["H", 0.1667, 0.6667, 0.2585], ["H", 0.3333, 0.0, 0.2585], ["H", 0.1667, 0.1667, 0.2585], ["H", 0.3333, 0.5, 0.2585], ["H", 0.5, 0.8333, 0.2585], ["H", 0.5, 0.3333, 0.2585], ["H", 0.6667, 0.6667, 0.2585], ["H", 0.8333, 0.0, 0.2585], ["H", 0.6667, 0.1667, 0.2585], ["H", 0.8333, 0.5, 0.2585], ["H", 0.0, 0.8333, 0.2585], ["H", 0.0, 0.3333, 0.2585], ["N", 0.0171, 0.2789, 0.7966], ["O", 0.9305, 0.1036, 0.7445], ["Al", 0.8265, 0.8528, 0.6613], ["O", 0.8345, 0.2768, 0.8423], ["Al", 0.7937, 0.2221, 0.8806], ["Al", 0.6735, 0.5774, 0.8356], ["N", 0.779, 0.4943, 0.8578], ["O", 0.8023, 0.8336, 0.7393], ["N", 0.1406, 0.9535, 0.7501], ["O", 0.6616, 0.8155, 0.6388], ["Al", 0.8047, 0.1553, 0.673], ["Ga", 0.9941, 0.3036, 0.7567], ["N", 0.4426, 0.8381, 0.8014], ["Al", 0.5869, 0.8059, 0.8186], ["Ga", 0.5041, 0.1735, 0.6647], ["O", 0.6796, 0.3707, 0.9639], ["Al", 0.8477, 0.6835, 0.8852], ["Ga", 0.5893, 0.3894, 0.8878], ["O", 0.6819, 0.1472, 0.784], ["Al", 0.3406, 0.3172, 0.944], ["Ga", 0.233, 0.2137, 0.8748], ["Ga", 0.2997, 0.4536, 0.7237], ["Ga", 0.5272, 0.3554, 0.7212], ["N", 0.1436, 0.5768, 0.8353], ["N", 0.5009, 0.5044, 0.959], ["Ga", 0.6779, 0.1792, 0.742], ["O", 0.9255, 0.6657, 0.7445], ["N", 0.8312, 0.6602, 0.6415], ["O", 0.5741, 0.1602, 0.8314], ["Al", 0.8096, 0.4974, 0.7611], ["Al", 0.4793, 0.9535, 0.7078], ["O", 0.9897, 0.9885, 0.9648], ["O", 0.3824, 0.2121, 0.8531], ["Ga", 0.4503, 0.6475, 0.9417], ["N", 0.2264, 0.3829, 0.8607], ["O", 0.1239, 0.8213, 0.9625], ["O", 0.3447, 0.68, 0.6376], ["Al", 0.1534, 0.9489, 0.7918], ["Ga", 0.1411, 0.8845, 0.8599], ["O", 0.8072, 0.7588, 0.8515], ["O", 0.7196, 0.5504, 0.9115], ["Al", 0.7276, 0.3568, 0.8268], ["N", 0.4987, 0.3408, 0.6819], ["Al", 0.1284, 0.7696, 0.7355], ["O", 0.8315, 0.6748, 0.9651], ["O", 0.4991, 0.1749, 0.7377], ["O", 0.3951, 0.3036, 0.9067], ["O", 0.5442, 0.5157, 0.8651], ["O", 0.9489, 0.8304, 0.6883], ["O", 0.1331, 0.4393, 0.7345], ["O", 0.6315, 0.4839, 0.7533], ["O", 0.6167, 0.6633, 0.8064], ["O", 0.6602, 0.6699, 0.6849], ["O", 0.9714, 0.9771, 0.638], ["Ga", 0.8114, 0.6937, 0.7138], ["Ga", 0.1343, 0.4406, 0.6628], ["Al", 0.6711, 0.5002, 0.6623], ["O", 0.5045, 0.5009, 0.6374], ["Ga", 0.9295, 0.4633, 0.706], ["O", 0.9621, 0.3873, 0.8929], ["Ga", 0.4887, 0.0407, 0.799], ["O", 0.7651, 0.9659, 0.8226], ["Al", 0.4668, 0.1072, 0.863], ["O", 0.7822, 0.5106, 0.6959], ["O", 0.647, 0.1437, 0.69], ["O", 0.1859, 0.3304, 0.6376], ["O", 0.0358, 0.5098, 0.6392], ["O", 0.9896, 0.9598, 0.7961], ["Al", 0.7772, 0.9709, 0.7232], ["O", 0.1988, 0.3368, 0.9615], ["O", 0.1009, 0.8108, 0.8182], ["Ga", 0.6138, 0.88, 0.883], ["O", 0.5502, 0.8275, 0.92], ["N", 0.4895, 0.7413, 0.8556], ["O", 0.3445, 0.3917, 0.8035], ["N", 0.318, 0.4813, 0.6826], ["Al", 0.679, 0.5202, 0.9488], ["Ga", 0.9801, 0.5289, 0.8639], ["Ga", 0.0058, 0.7227, 0.6642], ["O", 0.9151, 0.847, 0.9115], ["Ga", 0.1623, 0.3958, 0.8227], ["O", 0.6591, 0.3394, 0.6389], ["N", 0.7904, 0.0485, 0.8888], ["O", 0.508, 0.99, 0.9637], ["Ga", 0.1342, 0.383, 0.8982], ["N", 0.0625, 0.0172, 0.8613], ["O", 0.6537, 0.823, 0.9666], ["Al", 0.9512, 0.0217, 0.8957], ["O", 0.3433, 0.1889, 0.6382], ["O", 0.3352, 0.8477, 0.7349], ["O", 0.4969, 0.0137, 0.6364], ["Ga", 0.5002, 0.5206, 0.7781], ["O", 0.153, 0.6753, 0.7689], ["O", 0.9578, 0.3289, 0.6847], ["Al", 0.3208, 0.1274, 0.7511], ["N", 0.3301, 0.9198, 0.8621], ["Al", 0.6454, 0.9672, 0.9485], ["Ga", 0.3516, 0.8516, 0.6569], ["Ga", 0.4923, 0.67, 0.6672], ["O", 0.0261, 0.7102, 0.8807], ["O", 0.3375, 0.1765, 0.9636], ["O", 0.4633, 0.8123, 0.6847], ["Ga", 0.3546, 0.7378, 0.7644], ["O", 0.8013, 0.1268, 0.9618], ["O", 0.3665, 0.9947, 0.6848], ["O", 0.8089, 0.9967, 0.6857], ["O", 0.0979, 0.195, 0.9071], ["Al", 0.3548, 0.3485, 0.6582], ["O", 0.3277, 0.5382, 0.9083], ["O", 0.5946, 0.4061, 0.8133], ["Ga", 0.0575, 0.6246, 0.8039], ["O", 0.8261, 0.1652, 0.6362], ["N", 0.3454, 0.1048, 0.7923], ["O", 0.3422, 0.3038, 0.7397], ["Al", 0.913, 0.9308, 0.8322], ["O", 0.617, 0.2158, 0.8878], ["O", 0.0799, 0.6624, 0.6986], ["N", 0.8466, 0.3604, 0.7425], ["O", 0.3234, 0.6647, 0.9649], ["O", 0.8587, 0.4932, 0.7985], ["O", 0.4178, 0.6034, 0.7538], ["Al", 0.4076, 0.2718, 0.8156], ["Ga", 0.3273, 0.7672, 0.8412], ["Al", 0.9796, 0.8391, 0.9481], ["O", 0.1726, 0.8227, 0.6392], ["Al", 0.4021, 0.549, 0.8719], ["O", 0.6262, 0.986, 0.7339], ["Ga", 0.8302, 0.1611, 0.81], ["Al", 0.9703, 0.964, 0.7563]]}, "definitions": "The barrier for holes is the channel's valence edge less the insulator's, and that for electrons is the insulator's conduction edge less the channel's. By our own rule, the glass's valence edge passes over one filled level for every 20 anions, which in oxides usually puts it 0.2 to 0.7 eV under the highest, and with nitrogen can put it further. Its conduction edge passes over up to as many empty levels that are spread over fewer than ten atoms.", "run_times": ["r²SCAN and HSE06 on the channel's crystal (8 atoms): 8 s on 16 vCPUs (Intel Xeon).", "melt, quench and vibrations of the glass with PET-MAD, 6 runs (128 atoms): 2,276 to 3,330 s each on 4 vCPUs (AMD EPYC).", "r²SCAN relaxation of the glass in the DFT code, 6 runs (128 atoms): 139 to 602 s each on 16 vCPUs (AMD EPYC, Intel Xeon).", "levels of the glass in the DFT code, once with HSE06 and twice with dielectric-dependent PBE0, 6 runs (128 atoms): 248 to 465 s each on 16 vCPUs (AMD EPYC, Intel Xeon).", "melt and quench of the insulator on the channel with PET-MAD, 10 runs (297 atoms): 1,464 to 3,398 s each on 16 vCPUs (AMD EPYC).", "r²SCAN relaxation of the stack in the DFT code, 10 runs (393 atoms): 139 to 322 s each on 16 vCPUs (AMD EPYC, Intel Xeon)."]}